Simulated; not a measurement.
{"formula": "Ba2LuPaO6", "space_group": "Fm-3m", "property": "spin–orbit splittings at the band edges", "method": {"name": "r²SCAN with spin–orbit coupling", "program": "dft", "known_error": "In our tests on 11 semiconductors with no atom heavier than tellurium, r²SCAN's split-off energies were typically 5% under the measured ones (in Carrier and Wei, arXiv:cond-mat/0403409), while its gaps are usually too narrow, and its spin splittings have had only one test against measurement (Sakano et al., arXiv:1205.3005)."}, "notes": ["The bands, and so the gap, were made self-consistent with spin–orbit coupling, with no atom moved.", "The crystal has an inversion, which with time reversal keeps every level twofold, so no band's spins are split.", "r²SCAN puts lutetium's filled 4f level too high, so it may form the valence top here or mix into it, where a real crystal's doesn't.", "The remaining notes are on the crystal's structure and ground state.", "Few compounds of Pa have been made, so a missing competing phase is likelier than usual.", "Where empty 5f levels set the gap, that in r²SCAN can be far narrower than a hybrid functional's, and we haven't tested it against measurement.", "With spin–orbit coupling a gap in r²SCAN is usually too narrow, so it needn't be nearer the real one than the gap without."], "caution": "Some of these results are doubtful; see the notes after them.", "values": {"r²SCAN_gap_without_the_coupling_eV": 3.62, "r²SCAN_gap_with_the_coupling_eV": 3.29, "valence_top_at": "X", "conduction_bottom_at": "L", "valence_split_off_energy_eV": 0.55, "valence_spin_splitting_meV": 0, "valence_spin_splitting_coefficient_α_eV_Å": 0, "conduction_spin_splitting_meV": 0, "conduction_spin_splitting_coefficient_α_eV_Å": 0}, "structure": {"cell": {"a": 8.721}, "sites": [["Ba", "8c", 0.25, 0.25, 0.25], ["Lu", "4a", 0, 0, 0], ["Pa", "4b", 0.5, 0.5, 0.5], ["O", "24e", 0.2514, 0, 0]], "relaxed_in": "r²SCAN", "starting_structure": "a guess, made by putting other elements into another crystal's structure, and relaxing or resizing it with learned potentials"}, "ground_state": {"method": "r²SCAN", "program": "dft", "energy_above_hull_meV_per_atom": 20, "magnetic_order": "none"}, "notes_on_the_results": {"notes": ["Without the coupling, the valence edge at X has three levels within 191 meV. With it, the second pair of levels there lies 145 meV lower than the first, and the third 642 meV lower. That fits one threefold level which the crystal field has split, with a split-off energy of 550 meV, though the levels' orbitals weren't examined.", "Without the coupling, the conduction edge at L has three levels within 556 meV. With it, the second pair of levels there lies 607 meV higher than the first, and the third 779 meV higher. The closest fit to one threefold level has a split-off energy of 431 meV. That doesn't count as a value, since they may be unrelated f levels of Pa.", "The remaining notes are on the crystal's structure and ground state.", "The crystal lies 20 meV per atom above another structure of this formula, one from our own calculations in space group I4/m."]}, "run_times": {"this_property": ["r²SCAN+SOC single point with band energies (10 atoms, 4×4×4 k-mesh, with a search for the band edges over many further k-points): 11 s on 16 vCPUs (Intel Xeon)."]}}